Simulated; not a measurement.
{"film": "amorphous In–Ga–Zn oxide (In:Ga:Zn = 5:1:6)", "defect": "an oxygen vacancy", "method": "Plane-wave PAW DFT in VASP 6.6.1, with the potentials In_d, Ga_d_GW, Zn, O and H, at 450 eV, in a periodic amorphous cell of about 72 metal atoms, made self-consistent at the one k-point (¼, ¼, ¼). Each run begins with a rough one in PBEsol, which in a charged cell gives a BRMIX warning, as it starts from neutral atoms. Every run is a single point at a structure that r²SCAN relaxed in our DFT code, in a cell that a learned potential had quenched. A defect's structure is a minimum from a search about one site. It needn't be the lowest there, nor its charge the stable one. The cell has one defect for about 100 O, and a uniform background cancels any charge. Its O are matched to the perfect film's by the least movement, which also names any vacant site, and a distance from the defect is from the nearest of that site and its H. The O K edge is the absorption of X-rays by one O's 1s electron, in the dipole approximation, as the mean of three polarisations. The cell is made self-consistent, without spin, with a whole 1s electron or half of one taken from that O and from the cell, in the meta-GGA r²SCAN or LAK. With that density held, the empty levels are found at four special k-points. A line's energy is its level, plus the cost in total energy of the whole hole in the same functional, plus one constant for each method, which puts crystalline ZnO's highest peak at 537.6 eV, the median of seven published spectra, which span 1.1 eV. Lines are Gaussians, 1 eV wide at half height, and there are no vibrations or excitations of a second electron. Everything is for 528 to 548 eV. The edge is where the cross-section first reaches 0.25 Mb, the mean energy is weighted by it, and a peak is a maximum that stands out by 3% of the highest. An initial-state shift is the depth of r²SCAN's 1s level with no hole, less the mean in the perfect cell. For that, the levels of the half of the atoms that lie furthest from the defect are aligned with the perfect cell's. The O is the hydroxyl's, or at a vacancy the one within 4 Å whose level the vacancy changes most, up or down. It's compared with the O at the same site of the perfect film. A film's spectrum would be the mean over all its O. In, Ga and Zn count as bonded to O within 2.65, 2.35 and 2.5 Å, and to H within 2.45, 2.2 and 2.25, and H to O within 1.3.", "film's_making": "The film is modelled by 7 cubic, periodic and stoichiometric cells of 162 atoms, with no surface and no hydrogen of their own. A learned potential cooled each from a melt, at 10 K/ps from 1,900 to 700 K, at no pressure. 1 more of this film's cells was dropped for beginning to crystallise. r²SCAN relaxed the cells to zero pressure, though a cube keeps a shear stress of about 1 GPa, and aged them: it put a vacancy (neutral, and +2) or a proton at each O, or a hydride beside each metal atom, relaxed, undid that and relaxed again, and kept any form that was over 0.04 eV lower with no O–O or metal–metal bond. A wider search can still find lower ones. A sputtered or ALD film isn't made so, and its structure may differ.", "known_errors": "At three sites in r²SCAN with a whole hole, a 3×3×3 mesh in place of the four k-points changed the cross-section by 1% on average, and moved the edge and peaks by at most 0.1 eV, though a faint peak can come or go. No larger cell was tried, and no second code has repeated a spectrum.", "lab_check": "Six measured peaks of crystalline β-Ga₂O₃, In₂O₃ and Mg(OH)₂ were compared with our nearest ones. On the scale that we had fixed beforehand, from the highest peaks of ZnO and MgO, r²SCAN's with a whole hole were 1.0 eV off on average, or 30% of the peaks' spacing, which misses our bar of 15%. That matched different peaks of MgO, so after seeing the spectra we set the scale here on ZnO alone. On it the miss is 0.5 eV (15%) with a whole hole in either functional, which is no fresh test. Half a hole does as well on the oxides, but gives no separate first peak in the hydroxide. The heights weren't checked, and we found no measured spectrum of a film like these or of a defect.", "series": "O K edges: oxygen vacancies in amorphous In–Ga–Zn oxide (In:Ga:Zn = 5:1:6)", "cell": {"name": "cell 4, site 151", "atoms_with_no_defect": "In30 Ga6 Zn36 O90", "side_Å": 12.75, "film's_density_g/cm³": 6.14}, "charge": "0", "metals_about_the_vacant_site_in_the_perfect_film": "In2Ga", "atoms_within_4_Å_of_the_defect_or_described_below,_by_their_numbers_in_this_cell,_xyz_in_Å": "the vacant site: 0.00 0.00 0.00; Ga 30: 1.33 -0.39 -0.54; In 29: -0.05 -0.70 1.64; O 92: 1.91 1.37 -0.93; O 84: 1.05 -1.42 -2.07; O 108: -1.54 2.46 0.23; O 103: -0.17 1.04 2.86; O 127: 2.99 -0.96 0.18; Zn 50: -0.56 2.62 1.81; O 83: -1.90 -1.60 2.07; O 88: -2.39 0.84 -2.06; In 9: -0.93 2.67 -1.69; Zn 57: 0.09 -3.12 -1.36; Zn 63: -2.27 -1.15 -2.37; O 131: 0.03 -3.48 0.56; O 122: 1.44 -1.37 2.95; O 76: 0.10 1.63 -3.18; O 143: -1.86 -2.78 -1.38; Zn 48: -1.92 -3.07 0.67; Zn 54: 0.71 -0.25 -3.69; In 2: 3.27 1.89 0.55; O 105: -3.81 -0.85 -0.04; Ga 31: -3.81 0.80 -0.86", "about_this_form": ["The film doesn't go back once this defect is undone, so its changes include a lasting rearrangement."], "O": "atom 131", "is": "the most changed O within 4 Å", "neighbours_(and_how_many_O_each_metal_has)": "Zn at 1.96 Å (4 O), Zn at 1.99 Å (4 O), In at 2.05 Å (5 O)", "from_the_defect_Å": 3.53, "in_the_perfect_film": "Zn at 2.00 Å (4 O), In at 2.04 Å (4 O), Zn at 2.05 Å (4 O)", "moved_from_there_Å": 0.29, "initial-state_shift_in_r²SCAN_eV": -0.32, "of_which_the_change_from_the_perfect_film_eV": -0.61, "absorption_in_the_perfect_film": {"cross-section_in_Mb_at_every_0.5_eV_from_528_eV": {"r²SCAN, whole hole": "0.00 0.00 0.00 0.01 0.06 0.22 0.36 0.42 0.46 0.55 0.71 0.92 1.03 0.91 0.74 0.70 0.73 0.71 0.69 0.66 0.55 0.47 0.46 0.42 0.36 0.33 0.34 0.34 0.33 0.36 0.40 0.43 0.43 0.45 0.45 0.44 0.42 0.40 0.42 0.42 0.42", "r²SCAN, half a hole": "0.00 0.00 0.00 0.02 0.08 0.21 0.41 0.54 0.56 0.61 0.73 0.95 1.05 0.95 0.88 0.92 0.92 0.93 0.93 0.80 0.68 0.64 0.60 0.51 0.44 0.43 0.42 0.39 0.41 0.45 0.48 0.48 0.48 0.51 0.50 0.48 0.46 0.46 0.46 0.45 0.44", "LAK, whole hole": "0.00 0.00 0.00 0.01 0.10 0.27 0.35 0.39 0.45 0.59 0.80 1.00 1.01 0.85 0.69 0.65 0.67 0.66 0.66 0.64 0.53 0.45 0.44 0.40 0.34 0.31 0.32 0.33 0.33 0.35 0.39 0.42 0.43 0.44 0.44 0.43 0.40 0.39 0.41 0.41 0.41"}, "peaks_in_eV_(and_Mb)": {"r²SCAN, whole hole": "534.0 (1.03), 536.1 (0.73), 544.9 (0.45)", "r²SCAN, half a hole": "533.9 (1.05), 536.7 (0.94), 544.7 (0.51)", "LAK, whole hole": "533.8 (1.03), 544.9 (0.44)"}, "edge_eV": {"r²SCAN, whole hole": 530.59, "r²SCAN, half a hole": 530.6, "LAK, whole hole": 530.43}, "mean_energy_eV": {"r²SCAN, whole hole": 538.29, "r²SCAN, half a hole": 538.3, "LAK, whole hole": 538.21}}, "absorption_with_the_defect": {"cross-section_in_Mb_at_every_0.5_eV_from_528_eV": {"r²SCAN, whole hole": "0.00 0.00 0.00 0.01 0.04 0.13 0.23 0.35 0.46 0.60 0.79 0.92 0.92 0.81 0.77 0.81 0.79 0.71 0.59 0.52 0.53 0.51 0.48 0.50 0.52 0.47 0.40 0.36 0.36 0.40 0.41 0.40 0.42 0.46 0.46 0.44 0.40 0.35 0.32 0.32 0.33", "r²SCAN, half a hole": "0.00 0.00 0.01 0.03 0.08 0.15 0.26 0.40 0.51 0.64 0.83 0.94 0.91 0.84 0.88 0.97 1.02 0.91 0.75 0.68 0.63 0.57 0.61 0.68 0.67 0.57 0.49 0.46 0.48 0.49 0.45 0.45 0.51 0.54 0.54 0.50 0.43 0.37 0.36 0.36 0.34", "LAK, whole hole": "0.00 0.00 0.00 0.01 0.06 0.15 0.25 0.35 0.47 0.64 0.83 0.94 0.91 0.78 0.75 0.79 0.75 0.65 0.54 0.50 0.52 0.50 0.46 0.47 0.49 0.45 0.39 0.35 0.35 0.39 0.41 0.40 0.41 0.45 0.45 0.43 0.38 0.33 0.31 0.32 0.32"}, "peaks_in_eV_(and_Mb)": {"r²SCAN, whole hole": "533.7 (0.94), 535.5 (0.81), 539.9 (0.52), 544.8 (0.47)", "r²SCAN, half a hole": "533.6 (0.94), 535.9 (1.02), 539.7 (0.69), 542.3 (0.49), 544.8 (0.55)", "LAK, whole hole": "533.6 (0.95), 535.5 (0.79), 540.0 (0.49), 544.7 (0.46)"}, "edge_eV": {"r²SCAN, whole hole": 531.09, "r²SCAN, half a hole": 530.97, "LAK, whole hole": 531.02}, "mean_energy_eV": {"r²SCAN, whole hole": 538.32, "r²SCAN, half a hole": 538.39, "LAK, whole hole": 538.24}}, "change_from_the_perfect_film_eV": {"edge": {"r²SCAN, whole hole": 0.5, "r²SCAN, half a hole": 0.37, "LAK, whole hole": 0.59}, "mean energy": {"r²SCAN, whole hole": 0.03, "r²SCAN, half a hole": 0.09, "LAK, whole hole": 0.03}}, "run_times": ["r²SCAN ground state, with core levels and field gradients, in VASP, 2 runs (161 to 162 atoms): 558 to 704 s each on 16 vCPUs (AMD EPYC, Intel Xeon).", "r²SCAN single point with a core hole, and its absorption at that density, in VASP, 2 runs (161 to 162 atoms): 1,883 to 2,451 s each on 16 vCPUs (AMD EPYC, Intel Xeon).", "r²SCAN single point with half a core hole, and its absorption at that density, in VASP, 2 runs (161 to 162 atoms): 1,755 to 2,025 s each on 16 vCPUs (Intel Xeon).", "LAK single point with a core hole, and its absorption at that density, in VASP, 2 runs (161 to 162 atoms): 1,390 to 1,968 s each on 16 vCPUs (AMD EPYC, Intel Xeon).", "LAK ground state, with core levels and field gradients, in VASP, 2 runs (161 to 162 atoms): 572 to 651 s each on 16 vCPUs (Intel Xeon)."]}